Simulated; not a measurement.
{"formula": "NaCrP2S7", "space_group": "C2", "property": "Bader charges", "method": {"name": "r²SCAN, with Bader's analysis of the density", "program": "our DFT code", "known_error": "In our tests on over 100 crystals, our DFT code's and VASP's mean charges of an element differed by 0.01 e in the median, and by about 0.3 e at most, in perchlorates, where our DFT code's match a calculation with all the electrons."}, "notes": ["Sites are numbered by element in the order of the structure's list, and are given only where an element's atoms differ by 0.05 e or more.", "A Bader charge is not an oxidation state: in a salt it's usually smaller, and in an alloy it also counts how the atoms share the space.", "Our own script averages the atoms' charges, and gives any maximum of the density on a bond between two like atoms of a non-metal or metalloid to those atoms.", "The remaining notes are on the crystal's structure and ground state.", "r²SCAN can choose the wrong magnetic order, or give one to a crystal that really has none."], "caution": "The crystal's structure or ground state is in some doubt; see the notes after the results.", "structure": {"cell": {"a": 8.596, "b": 9.682, "c": 6.387, "beta": 101.34}, "sites": [["Na", "2a", 0, 0, 0], ["Cr", "2b", 0, 0.3029, 0.5], ["P", "4c", 0.205, 0.6506, 0.5763], ["S", "2b", 0, 0.7786, 0.5], ["S", "4c", 0.1641, 0.4746, 0.7254], ["S", "4c", 0.1483, 0.2754, 0.2194], ["S", "4c", 0.1896, 0.1351, 0.6797]], "relaxed_in": "r²SCAN", "starting_structure": "a calculated one from the Open Quantum Materials Database"}, "values": {"mean_charges_e": {"Na": 0.91, "Cr": 1.42, "P": 1.6, "S": -0.79}, "charges_of_unlike_sites_e": {"S1": -0.61, "S2": -0.85, "S3": -0.81, "S4": -0.81}, "mean_basin_volumes_Å3": {"Na": 11.4, "Cr": 9.9, "P": 10.2, "S": 29.9}}, "ground_state": {"method": "r²SCAN", "program": "our DFT code", "energy_above_hull_meV_per_atom": 22, "magnetic_order": "antiferromagnetic"}, "notes_on_the_results": {"notes": ["The basins leave out 4% of the cell, where the density is under 0.001 electrons per bohr³.", "The remaining notes are on the crystal's structure and ground state.", "The crystal's relaxation moved far from the starting structure.", "Without a U, the gap in r²SCAN of a compound with moments on an open d shell can be several times too narrow."]}, "run_times": {"this_property": ["Our DFT code, r²SCAN single point with Bader charges (22 atoms, 96 k-points, spin-polarised): 55 s on 16 vCPUs (Intel Xeon)."]}}